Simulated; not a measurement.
{"formula": "Ba3Sc2O5Te", "space_group": "P4/mmm", "property": "electronic permittivity and Born charges", "method": {"name": "HSE06 perturbation theory, with the ions held, on the structure from r²SCAN", "program": "dft", "known_error": "In our tests of HSE06 on 19 crystals without moments, the electronic permittivity was typically 2% from the measured one, and at worst 35% too low."}, "notes": ["The indices and the reflectance, at normal incidence, hold well below the gap and above the vibrations, and the polarisability is by Clausius and Mossotti's relation. A single permittivity is a mean over directions, and the single index and the reflectance follow from the mean electronic permittivity. The principal indices are listed lowest first, and the birefringence is their spread.", "Tensors have x along a and y in the plane of a and b, and a Born tensor is that of the atom at its site's listed position, with a row for each direction of the field. An element's sites are numbered in the structure's order.", "The structure's stability wasn't tested in HSE06.", "The values leave out spin–orbit coupling.", "The remaining notes are on the crystal's structure and ground state.", "The gap in r²SCAN is typically 20 to 30% too narrow, by our tests.", "With spin–orbit coupling a gap in r²SCAN is usually too narrow, so it needn't be nearer the real one than the gap without."], "values": {"electronic_permittivity": 4.67, "refractive_index": 2.16, "principal_refractive_indices": [2.161, 2.161, 2.165], "birefringence": 0.004, "reflectance_below_the_gap": 0.135, "electronic_polarisability_Å3_per_formula_unit": 27.6, "electronic_permittivity_tensor": [[4.67, 0, 0], [0, 4.67, 0], [0, 0, 4.69]], "born_charges_e": [{"site": "Ba1", "mean": 2.85, "tensor": [[2.68, 0, 0], [0, 2.68, 0], [0, 0, 3.19]]}, {"site": "Ba2", "mean": 2.53, "tensor": [[2.47, 0, 0], [0, 2.47, 0], [0, 0, 2.66]]}, {"site": "Sc", "mean": 4.04, "tensor": [[4.03, 0, 0], [0, 4.03, 0], [0, 0, 4.04]]}, {"site": "O1", "mean": -2.72, "tensor": [[-1.81, 0, 0], [0, -1.81, 0], [0, 0, -4.53]]}, {"site": "O2", "mean": -2.76, "tensor": [[-3.48, 0, 0], [0, -2.34, 0], [0, 0, -2.47]]}, {"site": "Te", "mean": -2.21, "tensor": [[-2.22, 0, 0], [0, -2.22, 0], [0, 0, -2.19]]}]}, "structure": {"cell": {"a": 4.211, "c": 11.828}, "sites": [["Ba", "1a", 0, 0, 0], ["Ba", "2g", 0, 0, 0.3321], ["Sc", "2h", 0.5, 0.5, 0.1663], ["O", "1c", 0.5, 0.5, 0], ["O", "4i", 0, 0.5, 0.1886], ["Te", "1d", 0.5, 0.5, 0.5]], "relaxed_in": "r²SCAN", "starting_structure": "a calculated one, made by putting other elements into a structure from the Materials Project or the Crystallography Open Database and relaxing it with the learned potential PET-OMat"}, "ground_state": {"method": "r²SCAN", "program": "dft", "energy_above_hull_meV_per_atom": 0, "magnetic_order": "none"}, "run_times": {"this_property": ["HSE06 single point (11 atoms, 18 k-points): 12 s on 16 vCPUs (Intel Xeon).", "HSE06 DFPT permittivity and Born charges with their ground state (11 atoms, 18 k-points, further k-points of its own for the field's response): 1.7 min on 16 vCPUs (Intel Xeon).", "Together these used 30 vCPU-minutes."]}}